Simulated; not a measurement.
{"material": "amorphous SiO₂/largely crystalline HfO₂ with an oxide layer of 50% La and 50% Na", "family": "dipole layers between amorphous silica and largely crystalline hafnia", "design": {"dopant": "Na", "codopant": "La", "share": 50}, "added_cations_1e14_per_cm2": {"La": 3.63, "Na": 3.63}, "method": "Learned potentials made this structure. NEP89 quenched the two films, and PET-MAD relaxed them, and then, with every mass set to 25 u, melted the middle of the stack at 5000 K, held it at 3200 K for 4.5 ps, cooled it to 1400 K in 9 ps and then to 100 K, and relaxed it. r²SCAN at 500 eV (PAW, Γ point, dipole correction) then relaxed it for up to 12 steps, towards 0.12 eV/Å. Atoms tagged 0 stayed where the potentials put them, and those tagged 2 moved as one body. The undoped stacks' and crystalline oxides' values were calculated beforehand in the DFT code, with the same PAW files. A threshold shift is the vacuum step of a blank, which is the same stack with a layer of HfO₂, less this stack's.", "check_against_measurements": "This method missed its check: for six elements, differences between mean shifts were 0.32 V off, where 0.25 was allowed and predicting no change gives 0.44. That supports a large change's direction, and not its size. The other quantities are unchecked. No measured shift was compared for Na.", "limits": "There is no silicon channel, gate metal or fixed charge, and the layer was put at the interface by hand. The potentials have no explicit long-range electrostatics. PET-MAD's energies favour large dipoles more than r²SCAN's do, so it probably exaggerates differences between layers. The slab's free faces can set its gap. The melt's height is fixed by an assumed volume for each oxide, which the added thickness mostly repeats.", "note": "This is one small glass. Its step scatters from glass to glass by 0.6 to 1.2 V, depending on the layer, so only the mean of many is a prediction. A state's shares are as the DFT code divides it among the atoms, and another division would give other shares.", "zero_of_the_shifts": "The blank only adds HfO₂ to HfO₂, which should shift nothing, yet its vacuum step lies 0.26 ± 0.05 V from that of the stack with no layer, for an unknown cause. So the zero of these shifts is unsure by about that much, and those from the blank were mostly more negative than the measured ones.", "threshold_shift_of_all_cells_V": {"mean": -1.167, "standard_error": 0.083, "cells": 125, "mean_from_the_stack_with_no_layer": -0.897}, "r2SCAN": {"vacuum_step_hafnia_less_silica_eV": 0.329, "slab_gap_eV": 3.721, "highest_filled_state_shares": {"O": 0.95, "Si": 0.0, "Hf": 0.05, "La": 0.0, "Na": 0.0}, "lowest_empty_state_shares": {"O": 0.63, "Si": 0.19, "Hf": 0.08, "La": 0.04, "Na": 0.05}, "threshold_shift_V": -1.973, "largest_force_left_eV_per_angstrom": 0.071, "dopants": {"La": {"effective_coordination_number": 4.63, "oxygen_bond_angstrom": 2.373, "share_of_its_oxygens_on_Si": 0.29, "share_of_its_oxygens_on_Hf": 0.82}, "Na": {"effective_coordination_number": 4.45, "oxygen_bond_angstrom": 2.405, "share_of_its_oxygens_on_Si": 0.56, "share_of_its_oxygens_on_Hf": 0.61}}, "Si_O_Si_bridges": 42, "oxygens_on_one_Si": 12, "O_O_bonds": 0}, "structure_from_the_learned_potentials": {"cell_angstrom": [10.5, 10.5, 29.0], "elements": "O O O O O O Si Si Si O O O Si O Si Si Si Si O O O O O Si O O O Si O O Si O O O Si O O O Si O O Si O O O O O Si Si O Si O O O O O Si O O Si O Si O Si Si Si O O Si O O O O Hf Hf O Hf Hf O O Hf O O O Hf O O O O O O O Hf O Hf O O O O O Hf Hf O O O Hf Hf Hf O Hf O Hf O O O Hf O Hf O O O O O Hf O O O O O Hf O O Hf O Hf O O O Hf O O Hf Hf O O La O La Na O La La O O Na O O Na O Na", "tags": "1100110000001101000110000111010110110110110000010000101110000101010101111222211212222121212221212122212221121111211212122121111222121111111122121111111111111111", "positions_angstrom": [[2.762, 5.16, 13.103], [3.351, 5.32, 10.616], [2.245, 6.961, 6.06], [9.739, 0.756, 5.273], [0.628, 1.199, 11.127], [7.517, 10.168, 9.982], [4.377, 3.445, 6.841], [8.325, 4.834, 6.621], [2.793, 5.748, 6.988], [3.972, 4.904, 6.209], [1.731, 2.239, 8.911], [9.006, 8.667, 5.601], [5.964, 7.912, 13.13], [4.64, 0.62, 15.704], [6.05, 4.673, 8.849], [6.912, 10.238, 11.534], [5.438, 9.182, 6.677], [8.047, 7.608, 6.398], [8.058, 1.578, 7.044], [2.007, 3.375, 11.322], [3.891, 7.882, 10.524], [2.16, 9.079, 7.81], [0.265, 2.458, 6.85], [9.608, 6.411, 8.632], [4.755, 3.789, 8.401], [7.25, 3.959, 9.737], [2.625, 10.008, 11.646], [0.972, 10.137, 11.376], [3.973, 8.956, 6.002], [8.031, 4.147, 12.099], [6.451, 1.424, 6.921], [7.208, 0.924, 12.543], [4.701, 3.572, 12.204], [10.213, 9.863, 7.48], [8.634, 4.327, 10.622], [10.0, 3.394, 10.317], [1.187, 9.284, 5.403], [5.591, 6.049, 9.533], [3.271, 4.279, 11.853], [9.506, 5.06, 7.734], [9.258, 5.839, 10.158], [3.163, 5.582, 14.653], [5.422, 9.258, 8.32], [1.712, 4.614, 7.46], [3.032, 2.526, 6.727], [6.487, 8.022, 6.271], [5.645, 2.652, 6.209], [4.03, 6.477, 9.751], [9.346, 2.083, 6.184], [3.34, 6.514, 8.3], [2.411, 8.58, 6.274], [6.914, 4.845, 7.468], [6.963, 8.776, 12.184], [8.411, 7.38, 8.007], [0.618, 9.393, 9.969], [0.188, 9.572, 12.646], [0.951, 2.576, 10.372], [0.404, 7.352, 8.403], [8.251, 6.157, 5.684], [1.647, 2.975, 7.482], [6.047, 0.08, 6.118], [3.217, 8.483, 11.877], [5.942, 1.275, 8.454], [1.645, 3.116, 15.194], [10.173, 9.781, 5.859], [6.015, 10.385, 9.308], [8.738, 3.546, 5.7], [5.371, 0.099, 10.824], [0.667, 8.96, 8.424], [1.837, 2.196, 16.507], [2.489, 2.412, 14.004], [4.457, 8.626, 12.979], [7.361, 1.133, 16.42], [2.008, 4.433, 22.195], [9.005, 4.427, 22.201], [0.256, 0.292, 21.903], [0.261, 7.016, 23.296], [8.743, 0.417, 17.748], [7.967, 4.404, 14.748], [7.259, 5.542, 21.916], [0.867, 8.27, 14.115], [7.259, 0.293, 21.91], [5.51, 5.873, 23.727], [0.24, 3.013, 21.712], [3.757, 1.764, 23.296], [5.167, 7.506, 17.85], [2.006, 0.624, 23.713], [2.1, 9.43, 20.118], [5.505, 3.061, 23.68], [8.389, 6.457, 16.506], [2.016, 8.316, 23.659], [3.775, 8.266, 21.708], [0.252, 1.765, 23.295], [2.992, 9.983, 17.674], [3.766, 7.018, 23.295], [2.142, 4.543, 19.879], [9.012, 8.314, 23.673], [9.929, 1.018, 16.212], [2.012, 5.877, 23.719], [2.0, 3.063, 23.662], [5.511, 9.678, 22.191], [0.282, 8.747, 19.62], [9.008, 0.618, 23.721], [3.761, 0.293, 21.901], [5.516, 8.315, 23.671], [7.354, 3.289, 19.477], [5.554, 2.188, 16.767], [5.511, 4.428, 22.204], [4.204, 3.609, 17.42], [3.776, 3.267, 19.306], [8.366, 1.64, 19.196], [8.055, 8.197, 15.806], [5.503, 0.618, 23.719], [6.917, 3.546, 17.602], [0.056, 3.368, 14.779], [7.255, 1.764, 23.303], [5.515, 4.188, 20.05], [9.007, 9.678, 22.194], [5.916, 2.745, 14.603], [9.014, 5.871, 23.725], [3.765, 3.014, 21.715], [0.142, 9.958, 18.035], [3.763, 5.54, 21.911], [1.354, 0.318, 16.648], [1.928, 9.674, 15.139], [7.739, 9.155, 17.488], [10.488, 6.43, 14.32], [8.999, 3.062, 23.679], [7.253, 3.011, 21.718], [2.009, 9.682, 22.188], [8.943, 9.342, 20.017], [0.258, 5.539, 21.91], [3.733, 0.107, 19.409], [5.408, 9.578, 20.062], [0.263, 4.961, 19.204], [8.925, 4.503, 19.979], [0.459, 6.892, 19.056], [2.617, 1.698, 19.538], [6.293, 4.527, 13.63], [1.973, 7.648, 12.418], [0.255, 8.264, 21.71], [7.264, 7.018, 23.302], [9.672, 5.137, 15.577], [7.265, 8.263, 21.713], [9.662, 8.902, 15.069], [4.304, 1.252, 13.598], [6.103, 6.376, 12.765], [6.847, 8.005, 19.348], [5.644, 5.393, 17.017], [10.427, 4.598, 17.363], [4.211, 8.704, 16.128], [8.505, 1.919, 14.563], [2.216, 4.611, 15.54], [5.126, 1.57, 18.736], [0.634, 5.724, 12.16], [6.348, 8.227, 14.69], [4.77, 5.311, 14.821], [3.329, 6.924, 19.869], [2.737, 7.111, 14.998], [6.228, 2.424, 10.941]]}, "structure_after_r2SCAN": {"cell_angstrom": [10.5, 10.5, 29.0], "elements": "O O O O O O Si Si Si O O O Si O Si Si Si Si O O O O O Si O O O Si O O Si O O O Si O O O Si O O Si O O O O O Si Si O Si O O O O O Si O O Si O Si O Si Si Si O O Si O O O O Hf Hf O Hf Hf O O Hf O O O Hf O O O O O O O Hf O Hf O O O O O Hf Hf O O O Hf Hf Hf O Hf O Hf O O O Hf O Hf O O O O O Hf O O O O O Hf O O Hf O Hf O O O Hf O O Hf Hf O O La O La Na O La La O O Na O O Na O Na", "tags": "1100110000001101000110000111010110110110110000010000101110000101010101111222211212222121212221212122212221121111211212122121111222121111111122121111111111111111", "positions_angstrom": [[2.758, 5.142, 13.006], [3.414, 5.289, 10.563], [2.245, 6.961, 6.06], [9.739, 0.756, 5.273], [0.643, 1.202, 11.122], [7.533, 10.099, 9.91], [4.377, 3.445, 6.841], [8.325, 4.834, 6.621], [2.793, 5.748, 6.988], [3.972, 4.904, 6.209], [1.731, 2.239, 8.911], [9.006, 8.667, 5.601], [5.904, 7.761, 12.99], [4.581, 0.436, 15.472], [6.05, 4.673, 8.849], [6.97, 10.115, 11.479], [5.438, 9.182, 6.677], [8.047, 7.608, 6.398], [8.058, 1.578, 7.044], [1.931, 3.451, 11.238], [3.887, 7.89, 10.468], [2.16, 9.079, 7.81], [0.265, 2.458, 6.85], [9.608, 6.411, 8.632], [4.755, 3.789, 8.401], [7.242, 3.937, 9.706], [2.609, 9.982, 11.626], [0.955, 10.135, 11.359], [3.973, 8.956, 6.002], [8.019, 4.071, 12.052], [6.451, 1.424, 6.921], [7.362, 0.758, 12.491], [4.669, 3.476, 12.095], [10.213, 9.863, 7.48], [8.621, 4.303, 10.591], [9.958, 3.352, 10.236], [1.187, 9.284, 5.403], [5.625, 6.081, 9.482], [3.267, 4.236, 11.781], [9.506, 5.06, 7.734], [9.25, 5.82, 10.143], [3.079, 5.501, 14.575], [5.422, 9.258, 8.32], [1.712, 4.614, 7.46], [3.032, 2.526, 6.727], [6.487, 8.022, 6.271], [5.645, 2.652, 6.209], [4.063, 6.474, 9.732], [9.346, 2.083, 6.184], [3.34, 6.514, 8.3], [2.411, 8.58, 6.274], [6.914, 4.845, 7.468], [6.909, 8.617, 12.038], [8.411, 7.38, 8.007], [0.61, 9.416, 9.944], [0.128, 9.536, 12.572], [0.917, 2.573, 10.344], [0.404, 7.352, 8.403], [8.251, 6.157, 5.684], [1.647, 2.975, 7.482], [6.047, 0.08, 6.118], [3.175, 8.435, 11.823], [5.942, 1.275, 8.454], [1.565, 3.014, 14.989], [10.173, 9.781, 5.859], [6.023, 10.384, 9.301], [8.738, 3.546, 5.7], [5.418, 0.081, 10.827], [0.667, 8.96, 8.424], [1.785, 2.03, 16.238], [2.431, 2.411, 13.759], [4.414, 8.536, 12.926], [7.254, 0.929, 16.301], [1.824, 4.221, 21.92], [8.821, 4.215, 21.926], [0.072, 0.08, 21.628], [0.078, 6.804, 23.021], [8.641, 0.192, 17.627], [7.865, 4.336, 14.67], [7.075, 5.33, 21.641], [0.794, 8.192, 14.008], [7.075, 0.081, 21.635], [5.327, 5.661, 23.452], [0.057, 2.801, 21.437], [3.574, 1.552, 23.021], [4.947, 7.27, 17.691], [1.822, 0.412, 23.438], [1.923, 9.231, 19.84], [5.321, 2.849, 23.405], [8.416, 6.337, 16.437], [1.832, 8.104, 23.384], [3.591, 8.054, 21.432], [0.068, 1.553, 23.02], [2.921, 9.819, 17.452], [3.582, 6.806, 23.02], [1.976, 4.34, 19.638], [8.828, 8.102, 23.398], [9.84, 0.959, 16.172], [1.828, 5.665, 23.444], [1.816, 2.851, 23.387], [5.328, 9.466, 21.916], [0.122, 8.494, 19.365], [8.824, 0.406, 23.446], [3.577, 0.081, 21.626], [5.332, 8.103, 23.396], [7.167, 3.059, 19.254], [5.444, 1.989, 16.601], [5.327, 4.216, 21.928], [4.058, 3.388, 17.175], [3.592, 3.082, 19.056], [8.246, 1.452, 19.018], [8.056, 8.021, 15.634], [5.319, 0.406, 23.443], [6.794, 3.362, 17.367], [-0.016, 3.266, 14.56], [7.071, 1.552, 23.028], [5.334, 4.034, 19.775], [8.823, 9.466, 21.918], [5.838, 2.614, 14.45], [8.83, 5.659, 23.45], [3.582, 2.802, 21.439], [0.026, 9.669, 17.764], [3.579, 5.328, 21.636], [1.267, 0.175, 16.497], [1.879, 9.61, 14.95], [7.549, 8.968, 17.242], [10.37, 6.358, 14.186], [8.815, 2.85, 23.403], [7.07, 2.799, 21.442], [1.826, 9.47, 21.912], [8.784, 9.166, 19.708], [0.074, 5.327, 21.635], [3.568, -0.076, 19.22], [5.254, 9.384, 19.798], [0.081, 4.72, 19.011], [8.715, 4.303, 19.726], [0.252, 6.643, 18.804], [2.422, 1.505, 19.209], [6.192, 4.432, 13.596], [1.91, 7.596, 12.288], [0.072, 8.052, 21.435], [7.08, 6.806, 23.027], [9.61, 5.008, 15.438], [7.081, 8.051, 21.437], [9.639, 8.867, 14.985], [4.179, 1.13, 13.421], [5.94, 6.231, 12.586], [6.698, 7.772, 19.108], [5.464, 5.168, 16.967], [10.319, 4.323, 17.174], [4.165, 8.553, 15.956], [8.433, 1.798, 14.532], [2.099, 4.514, 15.401], [5.011, 1.408, 18.575], [0.617, 5.599, 12.129], [6.347, 8.013, 14.536], [4.687, 5.248, 14.777], [3.26, 6.745, 19.532], [2.613, 7.019, 14.903], [6.418, 2.386, 11.06]]}, "run_times": ["melt and quench of 2 cells with the learned potential PET-MAD, 64 runs (160 atoms): 2,275 to 6,032 s each on 4 vCPUs (AMD EPYC, Intel Xeon).", "r²SCAN relaxation, 125 runs (160 atoms): 146 to 963 s each on 16 vCPUs (AMD EPYC, Intel Xeon).", "HSE06 single point, 4 runs (160 atoms): 442 to 851 s each on 16 vCPUs (AMD EPYC, Intel Xeon)."]}